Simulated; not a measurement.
{"formula": "Sr2Ag3ZnAl4", "space_group": "P-4m2", "property": "plasma frequency and Fermi velocity", "method": {"name": "r²SCAN", "program": "The DFT code and BoltzTraP2 26.3.1", "known_error": "In our tests on 28 metals, its plasma frequencies missed the measured ones by 13% in the median and were mostly too high, most of all in the magnets Fe and FeSn, at 1.7 and 2.6 times the measured."}, "notes": ["BoltzTraP2 interpolated the bands from 1560 irreducible k-points. The sums over the Fermi surface are at 300 K, without spin–orbit coupling. The plasma frequency is Drude's, unscreened. All electrons are taken to have one mean free path λ, which isn't calculated. Correlations that make electrons heavier are left out."], "structure": {"cell": {"a": 4.466, "c": 10.878}, "sites": [["Sr", "2g", 0, 0.5, 0.2466], ["Ag", "1a", 0, 0, 0], ["Ag", "2g", 0, 0.5, 0.6322], ["Zn", "1b", 0.5, 0.5, 0], ["Al", "1c", 0.5, 0.5, 0.5], ["Al", "1d", 0, 0, 0.5], ["Al", "2g", 0, 0.5, 0.8748]], "relaxed_in": "r²SCAN", "starting_structure": "a calculated one from the Alexandria database"}, "values": {"plasma_frequency_eV": 5.44, "rms_fermi_velocity_1e5_m_per_s": 7.39, "resistivity_times_mean_free_path_1e-16_ohm_m2": 12.7, "lowest_plasma_frequency_eV": 4.82, "highest_plasma_frequency_eV": 5.72, "resistivity_times_mean_free_path_along_best_axis_1e-16_ohm_m2": 11.1, "resistivity_times_mean_free_path_along_worst_axis_1e-16_ohm_m2": 18.3}, "ground_state": {"method": "r²SCAN", "program": "dft", "energy_above_hull_meV_per_atom": 50, "magnetic_order": "none"}, "notes_on_the_results": {"notes": ["The plasma frequency is 5.72 eV in the ab plane and 4.82 along c, with a root mean square of 5.44. On their own k-mesh, these sums have 0.45 states per eV and atom at the Fermi level.", "The resistivity times λ is 11.1 × 10⁻¹⁶ Ω m² in the ab plane and 18.3 along c, with a harmonic mean of 12.7."]}, "run_times": {"this_property": ["r²SCAN single point with band energies (10 atoms, 196 k-points, bands at 50 k-points): 25 s on 4 vCPUs (AMD EPYC).", "r²SCAN single point with band energies, 9 runs (10 atoms, 196 k-points): from 12 s (bands at 105 k-points) to 25 s (bands at 780 k-points) on 16 vCPUs (AMD EPYC), summing to 2.8 min.", "BoltzTraP2, band interpolation and Boltzmann transport, 5 runs (10 atoms): from 6 s (8 bands, 105 irreducible k-points) to 23 s (8 bands, 1,560 irreducible k-points) on 4 vCPUs (AMD EPYC), summing to 58 s.", "Together these used 51 vCPU-minutes."]}}